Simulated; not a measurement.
{"formula": "NiCuZnGa", "space_group": "P4mm", "property": "orbital make-up of the electronic states", "method": {"name": "r²SCAN, with Löwdin's projections of the states", "program": "our DFT code", "known_error": "In our tests on 61 crystals, our DFT code and VASP agreed within 0.05 eV on a centre and 1 point on a share nine times in ten, but another choice of orbitals often changes a share by 10 to 60% of itself, and typically moves a centre by 0.1 eV, or by 0.3 for an early metal's d and 0.7 for a metal's p."}, "notes": ["Our DFT code projects the states on free atoms' orbitals, made orthogonal by Löwdin's method, and our own script averages over energy, so counts and shares are approximate.", "A shell's centre is the mean energy of the middle 80% of its filled states, over all its element's atoms, and its marks are the means around their 10% and 90% points. Its count includes its share of the bonds, so a formally empty shell has one too.", "In our tests against measurement (in arXiv:1505.05245 and arXiv:2007.11150), r²SCAN put the d states of Zn and Cd 1.6 to 3.2 eV too high.", "Energies are from the Fermi level, and states are counted down to −12 eV, or −17 for Zn 3d, Ga 4s and Ga 4p. A shell may have gaps between its marks, so its centre is a mean and needn't be a level. Weight in a distant band can pull a mark far out, and the centre too.", "Densities of states are of both spins, and are converged to about 5%, except beside narrow peaks and in dips. Those at the Fermi level are averaged over about 0.1 eV, so beside a steep edge they take in its tail.", "The rest of the states lies in shells that aren't named, such as most elements' outer s, or in no orbital, as between the atoms. Most metals' empty p shells aren't projected on, so their neighbours' counts and shares take in part of that weight."], "structure": {"cell": {"a": 2.906, "c": 5.802}, "sites": [["Ni", "1a", 0, 0, 0], ["Cu", "1a", 0, 0, 0.4932], ["Zn", "1b", 0.5, 0.5, 0.7506], ["Ga", "1b", 0.5, 0.5, 0.2296]], "relaxed_in": "r²SCAN", "starting_structure": "a calculated one from the Alexandria database"}, "values": {"filled_shells": {"Ni 3d": {"electrons_per_atom": 9.0, "centre_eV": -1.98, "lower_mark_eV": -3.6, "upper_mark_eV": -0.9}, "Cu 3d": {"electrons_per_atom": 9.8, "centre_eV": -3.69, "lower_mark_eV": -4.9, "upper_mark_eV": -2.7}, "Zn 3d": {"electrons_per_atom": 10.0, "centre_eV": -7.68, "lower_mark_eV": -8.0, "upper_mark_eV": -7.0}, "Ga 4s": {"electrons_per_atom": 1.2, "centre_eV": -7.68, "lower_mark_eV": -10.9, "upper_mark_eV": -2.9}, "Ga 4p": {"electrons_per_atom": 2.7, "centre_eV": -4.58, "lower_mark_eV": -9.0, "upper_mark_eV": -1.0}}, "states_at_the_fermi_level_per_eV_per_atom": 0.33, "mean_states_per_eV_per_atom_in_ranges_from_the_fermi_level": {"−1.5 to 0 eV": 0.55, "−0.3 to 0 eV": 0.39, "0 to 0.3 eV": 0.3, "0 to 1.5 eV": 0.24}, "shares_at_the_fermi_level_percent": {"Ni 3d": 39, "Ga 4p": 21, "Cu 3d": 6, "Ga 4s": 5, "Zn 3d": 1, "the rest": 28}, "states_at_the_fermi_level_per_eV_per_atom_of_its_element": {"Ni 3d": 0.51, "Cu 3d": 0.08, "Zn 3d": 0.009, "Ga 4s": 0.067, "Ga 4p": 0.27}}, "ground_state": {"method": "r²SCAN", "program": "our DFT code", "energy_above_hull_meV_per_atom": 69, "magnetic_order": "none"}, "notes_on_the_results": {"notes": ["Within 1.5 eV of the Fermi level the density of states, per eV and atom and averaged over about 0.1 eV, is highest (1.43) at the lower end of that range. Within 1.5 eV of the Fermi level it is lowest (0.19) at +1.30 eV."]}, "run_times": {"this_property": ["Our DFT code, r²SCAN single point with density of states (4 atoms, 864 k-points, 6,348-point k-mesh for the density of states): 52 s on 4 vCPUs (Intel Xeon)."]}}